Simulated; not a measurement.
{"formula": "InTaO4", "space_group": "C2/m", "property": "lattice thermal conductivity", "of": {"temperature_K": 600}, "method": {"name": "the phonons' Boltzmann equation with three-phonon, four-phonon and isotope scattering, and wave-like tunnelling between branches, on forces from r²SCAN", "program": "The DFT code, phono3py 4.13 and FourPhonon 1.3, with our own scripts for the force constants", "known_error": "In our test of r²SCAN near 300 K on 7 crystals with such strongly damped phonons, it was typically a factor of 1.4 from the measured value, and mostly too low."}, "notes": ["The crystal is taken as perfectly ordered, and any mixing of its elements on one kind of site, as in a solid solution, would usually lower the conductivity, and greatly if their masses differ widely.", "The conductivity is a mean over directions, for the perfect lattice as it is at 0 K, whether or not that survives to this temperature.", "The force constants were fitted to the forces in 118 randomly displaced supercells, with Born charges found by perturbation theory with r²SCAN.", "The strongest bonds set the cubic forces' share, which says little of a loosely held atom.", "The carriers' medians are weighted by the heat that each mode carries, and that of the free path needn't be the product of the other two. These medians follow whichever modes still carry the heat, so more scattering can raise them.", "Branches are counted from the lowest at each wavevector.", "The phonons' mesh has 910 wavevectors, and a listed mode's share of the heat is that of all its equivalent wavevectors together. The modes nearest Γ also stand for the longer waves that the mesh misses, so their shares, and those of the lowest frequencies, depend on the mesh.", "Tunnelling between branches is in the conductivity, and is left out of the shares of the heat and of the medians.", "The grains' walls are taken to scatter every phonon. The values by axis within one grain have the bulk crystal's tunnelling.", "Wavevectors q are in the reciprocal axes of the conventional cell.", "The values leave out spin–orbit coupling.", "The remaining notes are on the crystal's structure and ground state.", "In a wide-gap oxide of Ti, V, Nb, Ta, Mo or W, the gap in r²SCAN is typically 0 to 15% below the measured edge of absorption, by our tests."], "caution": "Some of these results are doubtful; see the notes after them.", "values": {"conductivity_W_per_m_K": 3.5, "conductivity_by_axis_W_per_m_K": {"a": 2.9, "b": 5.0, "c": 2.5}, "principal_conductivities_W_per_m_K": [2.5, 3.1, 5.0], "isotopically_pure_conductivity_W_per_m_K": 3.5, "conductivity_in_100_nm_grains_W_per_m_K": 2.8, "conductivity_by_axis_within_one_100_nm_grain_W_per_m_K": {"a": 2.1, "b": 4.2, "c": 2.0}, "frequency_below_which_heat_is_carried_in_100_nm_grains_cm-1": {"50%": 74, "90%": 382}, "percent_of_heat_by_the_lowest_three_branches_in_100_nm_grains": 59, "lattice_thermal_diffusivity_mm2_per_s": 1.3, "isochoric_heat_capacity_MJ_per_m3_K": 2.68, "heat_carriers": {"median_free_path_nm": 16, "median_speed_km_per_s": 2.6, "median_lifetime_ps": 4.9, "percent_of_heat_capacity_that_carries_half_the_heat": 1.0}, "frequency_below_which_heat_is_carried_cm-1": {"50%": 56, "90%": 297}, "percent_of_heat_by_frequency_cm-1": {"0 to 100": 72, "100 to 200": 13, "200 to 300": 4, "300 to 400": 3, "400 to 500": 1, "500 to 600": 2, "over 600": 4}, "percent_of_heat_by_branch": {"1": 29, "2": 24, "3": 15, "4": 5, "5": 3, "6": 3, "7 to 36": 20}, "modes_that_carry_the_most_heat": [{"branch": 1, "at": "q = (1/5, 0, 0)", "equivalent_wavevectors": 2, "frequency_cm-1": 14, "speed_km_per_s": 2.5, "lifetime_ps": 250, "percent_of_heat": 4.2}, {"branch": 2, "at": "q = (0, 1/13, 0)", "equivalent_wavevectors": 2, "frequency_cm-1": 17, "speed_km_per_s": 2.6, "lifetime_ps": 120, "percent_of_heat": 2.8}, {"branch": 1, "at": "q = (0, 1/13, 1/7)", "equivalent_wavevectors": 4, "frequency_cm-1": 22, "speed_km_per_s": 2.5, "lifetime_ps": 63, "percent_of_heat": 2.2}, {"branch": 2, "at": "q = (1/5, 0, 0)", "equivalent_wavevectors": 2, "frequency_cm-1": 15, "speed_km_per_s": 3.4, "lifetime_ps": 66, "percent_of_heat": 2.0}, {"branch": 2, "at": "q = (0, 0, 1/7)", "equivalent_wavevectors": 2, "frequency_cm-1": 14, "speed_km_per_s": 2.0, "lifetime_ps": 140, "percent_of_heat": 1.9}, {"branch": 1, "at": "q = (1/5, 1/13, 0)", "equivalent_wavevectors": 4, "frequency_cm-1": 20, "speed_km_per_s": 2.9, "lifetime_ps": 33, "percent_of_heat": 1.6}, {"branch": 3, "at": "q = (1/5, 1/13, 0)", "equivalent_wavevectors": 4, "frequency_cm-1": 51, "speed_km_per_s": 5.9, "lifetime_ps": 7.7, "percent_of_heat": 1.5}, {"branch": 3, "at": "q = (1/5, 0, 0)", "equivalent_wavevectors": 2, "frequency_cm-1": 30, "speed_km_per_s": 5.7, "lifetime_ps": 16, "percent_of_heat": 1.3}], "heat_capacity_weighted_anharmonic_linewidth_percent_of_frequency": 5.1, "cubic_forces_at_classical_thermal_displacements_percent_of_harmonic": 20, "four_phonon_percent_of_heat_carrying_phonons_scattering": 13, "tunnelling_percent_of_conductivity": 15}, "structure": {"cell": {"a": 13.255, "b": 3.889, "c": 6.949, "beta": 107.44}, "sites": [["In", "4i", 0.1928, 0, 0.2952], ["Ta", "4i", 0.0994, 0, 0.7135], ["O", "4i", 0.0509, 0, 0.3726], ["O", "4i", 0.1311, 0, 0.9861], ["O", "4i", 0.2465, 0, 0.6477], ["O", "4i", 0.3739, 0, 0.3069]], "relaxed_in": "r²SCAN", "starting_structure": "a calculated one from the Alexandria database"}, "ground_state": {"method": "r²SCAN", "program": "dft", "energy_above_hull_meV_per_atom": 55, "magnetic_order": "none"}, "notes_on_the_results": {"notes": ["The direction of the lowest principal value lies 15° from c.", "The conductivity would be 14% higher without four-phonon scattering, and 1% lower in the relaxation-time approximation.", "Our own correction for the longest sound waves, which phono3py's mesh samples poorly, gives 10% of the conductivity.", "Tunnelling isn't calculated again for the mean values without four-phonon scattering, with one isotope of each element and in grains, but is held at 0.54 W/(m K).", "By the fitted force constants, the lowest optical mode at Γ is 71 cm⁻¹, moving the atoms mostly along b, with 85% of its kinetic energy on Ta; and the lowest mode of the waves that double the cell, at q = (0, 0, 1/2), is 33 cm⁻¹, moving the atoms mostly along b, with 56% of its kinetic energy on Ta, 29% on In and 15% on O. Under 40 cm⁻¹ the fit can be off by tens of cm⁻¹, and can hide a weak instability.", "At 600 K its phonons are strongly damped. Heat then also shifts their frequencies, which is left out, and can change the value by a third or more.", "A separate calculation of its harmonic spectrum, by frozen waves, found no imaginary mode at its own wavevectors.", "The remaining notes are on the crystal's structure and ground state.", "The crystal lies 55 meV per atom above another structure of this formula, a measured one (COD 4329321) in space group P2/c."]}, "run_times": {"this_property": ["Drawing of randomly displaced supercells: 2 s on 4 vCPUs (Intel Xeon).", "r²SCAN single point, 100 runs: from 11 s (36 atoms, 4 k-points) to 38 s (60 atoms, 4 k-points) on 4 vCPUs (AMD EPYC), summing to 36 min.", "r²SCAN single point, 22 runs (60 atoms): from 11 s (2×2×2 k-mesh) to 22 s (12 k-points) on 16 vCPUs (AMD EPYC), summing to 5.2 min.", "r²SCAN DFPT permittivity and Born charges with their ground state (12 atoms, 72 k-points, further k-points of its own for the field's response): 10 s on 16 vCPUs (AMD EPYC).", "phono3py and FourPhonon, phonon Boltzmann transport with three-phonon scattering and randomly sampled four-phonon processes, after a fit of force constants to given forces (12 atoms, 910 three-phonon q-points): 7.7 min on 16 vCPUs (AMD EPYC).", "Together these used 5.9 vCPU-hours."]}}